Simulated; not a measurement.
{"property": "charge levels of a point defect", "host": "crystalline InGaZnO₄, with Ga and Zn ordered in rows", "formula": "InGaZnO4", "space_group": "P2/m", "defect": "an interstitial H", "symbol": "H_i", "method": "The defects' values and the gaps are calculated by DFT, and not measured. The main ones are the hybrid HSE06's, with PBE0's and r²SCAN's beside them where those were obtained. The program is the DFT code, a plane-wave PAW code, at 420 eV, with one mean-value k-point in each supercell. In every functional the cell is held at r²SCAN's lattice, and the host's sites and the distances between them are r²SCAN's. At each charge r²SCAN relaxed many starts in the small cell (sites, bonds made or broken, spins and random moves), and the best of those in the main cell. HSE06 then relaxed the best few at the charges that might be stable, with further starts where a carrier might settle on one atom. PBE0, whose gap is wider, relaxed HSE06's lowest states again. Charged cells have Kumagai and Oba's correction (Phys. Rev. B 89, 195205), by our own code, with the static permittivity. Band edges are the perfect crystal's in the same functional, a hybrid's from a coarse mesh plus r²SCAN's change to a fine one, and they aren't shifted to the measured gap. As a check of the size, r²SCAN's lowest structures were relaxed again in the large cell. There is no spin–orbit coupling, dispersion term or vibrational energy. Each run's spin is collinear and fixed. Open shells with no net spin were tried only on dangling bonds in a covalent crystal, or where some moments had turned over by themselves. Holes on separate anions were mostly tried only with parallel spins, so their net spin is undecided.", "known_error": "Against 60 measured levels of pairs, most of them in Si and none a deep one in an oxide, this method's HSE06 missed by 0.09 eV on average and by at most 0.42, so close levels or spins may be in the wrong order, and 14 of the 60 came out metastable or at or beyond a band's edge. Against 18 measured binding energies HSE06 missed by 0.21 eV on average and by at most 0.74, nearly always binding too strongly. Other functionals' values weren't checked against measurements. Levels in wide-gap oxides and nitrides are probably less sure, since they move with the share of exact exchange. The large cell moved about 95% of r²SCAN's levels and bindings by 0.09 eV or less, though it tends to move a layered host's further. Searching 61 defects again, with three times the random moves, found a lower state in HSE06 for 5 of them, by 0.2 to 0.5 eV, and at 7 of 183 stable charges.", "definitions": "Each charge has the lowest sites, shape and spin that were found for it, so a level may join states on unlike sites. Levels are thermodynamic. Stable charges, structures and unlabelled values are HSE06's. A level at or just beyond an edge is of a localised state, and may lie inside the real gap, above all where HSE06's is too narrow. Another functional's values are for the same charges, from its own valence band, and may lie outside its own gap. They're left out where no such state was obtained in it, or its lowest isn't counted. A state isn't counted if a carrier has over 30% of its weight spread on the far half of the atoms, so shallow, hydrogen-like levels are missing, and such a donor or acceptor shows as charged across the gap. Nor is one in which the host breaks down at an extreme charge, by joining its anions with more holes than the parts bring or by further atoms leaving their sites, though most that have a milder charge's shape do count, as do most pairs with v_O at +2. Such states weren't searched in full. A state's energy is its cell's less the perfect cell's, with its electrons exchanged at the valence band's top and no reservoir for its atoms. Its nearest atoms are in Å from its middle. An atom's moment is the spin in its share of the cell, which can be a neighbour's dangling bond's. A small v is a vacancy.", "notes_with_values_in_HSE06_unless_they_name_another_method": [], "band_gap_eV": {"HSE06": 2.98, "PBE0": 3.68, "r2SCAN": 1.78}, "stable_charges_in_HSE06": [1], "charge_transition_levels": [], "states": [{"method": "HSE06", "charge": 1, "stable_for_fermi_levels_eV": [0.0, 2.98], "net_spin_μB": 0, "structure": "One H lies between the sites, with 1 O at 0.96 Å.", "energy_eV": {"HSE06": -18.148}, "of_which_Kumagai_Oba_correction_eV": 0.145, "nearest_atoms": ["H 0.00 0.00 0.00", "O -0.11 -0.07 -0.96", "O -0.03 1.83 1.09", "O 1.57 -0.94 1.09", "Zn -0.06 2.02 -0.92", "Zn 1.72 -1.06 -0.91", "O -1.73 -1.00 0.98", "Ga -1.79 -1.04 -0.96", "In -0.05 -0.03 2.31"], "next_state_found": {"method": "HSE06", "higher_by_eV": {"HSE06": 0.12}, "net_spin_μB": 0, "structure": "One H lies between the sites, with 1 O at 0.97 Å."}}], "search": {"charges_tried": [-1, 0, 1], "r2SCAN_relaxations_in_the_small_cell": 208, "r2SCAN_relaxations_in_the_main_cell": 16, "HSE06_relaxations": 4}, "host_crystal": {"lattice": "relaxed in r²SCAN", "primitive_cell_Å": ["6.6339 0.0247 0.0277", "-1.6478 2.8541 0.0000", "1.6985 0.9806 8.6079"], "atoms_Å": ["Ga 1.6543 2.8578 0.0470", "In 1.6927 2.8800 5.5759", "Ga 0.0327 1.9216 2.4968", "O 1.6350 2.8467 2.2002", "O 0.0520 1.9327 0.3436", "O 6.6606 1.9428 4.4664", "O 5.0066 0.9878 6.7130", "Zn 1.6929 0.9774 8.5639", "In 5.0097 2.8923 5.5897", "Zn 3.3403 1.9285 2.5878", "O 5.0529 2.9173 2.3209", "O 3.2680 1.8868 0.2505", "O 3.3670 1.9440 4.5695", "O 1.6662 0.9620 6.5822"], "static_permittivity_in_r2SCAN_xx_yy_zz": [9.2, 9.1, 17.2], "supercells": {"small": {"atoms": 84, "nearest_image_Å": 9.9}, "main": {"atoms": 168, "nearest_image_Å": 13.2, "matrix": [[-2, -3, 1], [0, 3, -1], [-1, -3, -1]], "k_point": [0.147, 0.187, -0.292]}, "large": {"atoms": 336, "nearest_image_Å": 17.3}}}, "run_times": ["search of many r²SCAN relaxations, four at a time, in the small cell, 3 runs (85 atoms): 584 to 1,902 s each on 16 vCPUs (AMD EPYC).", "r²SCAN relaxation, in the main cell, 17 runs: 64 to 218 s each on 8 vCPUs (AMD EPYC).", "HSE06 band edges, in the primitive cell (14 atoms): 20 s on 32 vCPUs (AMD EPYC).", "r²SCAN band edges, in the primitive cell, 2 runs (14 atoms): 8 to 75 s each on 32 vCPUs (AMD EPYC).", "HSE06 relaxation, in the main cell, 5 runs: 7 to 8 s each on one H100.", "r²SCAN relaxation, in the large cell: 64 s on 32 vCPUs (AMD EPYC).", "r²SCAN relaxation, in the large cell: 8 s on one H100.", "PBE0 relaxation, in the main cell, 2 runs: 6 to 7 s each on one H100.", "PBE0 band edges, in the primitive cell (14 atoms): 19 s on 32 vCPUs (AMD EPYC)."]}